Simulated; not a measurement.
{"formula": "LiGe2N3", "space_group": "Cmc2_1", "property": "orbital make-up of the electronic states", "method": {"name": "r²SCAN, with Löwdin's projections of the states", "program": "our DFT code", "known_error": "In our tests on 61 crystals, our DFT code and VASP agreed within 0.05 eV on a centre and 1 point on a share nine times in ten, but another choice of orbitals often changes a share by 10 to 60% of itself, and typically moves a centre by 0.1 eV, or by 0.3 for an early metal's d and 0.7 for a metal's p."}, "notes": ["Our DFT code projects the states on free atoms' orbitals, made orthogonal by Löwdin's method, and our own script averages over energy, so counts and shares are approximate.", "A shell's centre is the mean energy of the middle 80% of its filled states, over all its element's atoms, and its marks are the means around their 10% and 90% points. Its count includes its share of the bonds, so a formally empty shell has one too.", "What a shell has below the lowest energy that is counted, as in the 2s bands of N, O and F, is left out, so its count can be short.", "Energies are from the valence-band top, and states are counted down to −12 eV, or −17 for Ge 4s. A shell may have gaps between its marks, so its centre is a mean and needn't be a level. Weight in a distant band can pull a mark far out, and the centre too.", "The shares of the highest filled and the lowest empty state are means over any states that are degenerate with them. Those within 0.3 eV can differ, since a flatter band nearby can outweigh that state.", "The remaining notes are on the crystal's structure and ground state.", "The gap in r²SCAN is typically 20 to 30% too narrow, by our tests."], "caution": "Some of these results are doubtful; see the notes after them.", "structure": {"cell": {"a": 9.542, "b": 5.514, "c": 5.046}, "sites": [["Li", "4a", 0, 0.158, 0], ["Ge", "8b", 0.1635, 0.3332, 0.4952], ["N", "4a", 0, 0.2016, 0.5971], ["N", "8b", 0.1874, 0.3518, 0.1269]], "relaxed_in": "r²SCAN", "starting_structure": "a calculated one from the Materials Project"}, "values": {"filled_shells": {"Ge 4s": {"electrons_per_atom": 0.9, "centre_eV": -9.86, "lower_mark_eV": -16.2, "upper_mark_eV": -4.9}, "Ge 4p": {"electrons_per_atom": 1.2, "centre_eV": -4.11, "lower_mark_eV": -6.8, "upper_mark_eV": -1.7}, "N 2p": {"electrons_per_atom": 4.4, "centre_eV": -2.62, "lower_mark_eV": -6.8, "upper_mark_eV": -0.4}}, "shares_within_0.3_eV_of_the_valence_band_top_percent": {"N 2p": 93, "Ge 4p": 2, "the rest": 5}, "shares_within_0.3_eV_of_the_conduction_band_bottom_percent": {"Ge 4s": 23, "N 2p": 15, "Ge 4p": 1, "the rest": 61}, "shares_of_the_highest_filled_state_percent": {"N 2p": 96, "Ge 4p": 1, "the rest": 4}, "shares_of_the_lowest_empty_state_percent": {"Ge 4s": 23, "N 2p": 11, "Ge 4p": 1, "the rest": 65}}, "ground_state": {"method": "r²SCAN", "program": "our DFT code", "energy_above_hull_meV_per_atom": 0, "magnetic_order": "none"}, "notes_on_the_results": {"notes": ["The rest of the states lies in shells that aren't named, such as most elements' outer s, or in no orbital, as between the atoms. At the conduction-band bottom it is so large that the named shells are a poor description. Most metals' empty p shells aren't projected on, so their neighbours' counts and shares take in part of that weight."]}, "run_times": {"this_property": ["Our DFT code, r²SCAN single point with density of states (12 atoms, 180 k-points, 1,584-point k-mesh for the density of states): 22 s on 16 vCPUs (AMD EPYC)."]}}